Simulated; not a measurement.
{"formula": "Ca3Ta4O12F2", "space_group": "R-3m", "property": "Bader charges", "method": {"name": "r²SCAN, with Bader's analysis of the density", "program": "our DFT code", "known_error": "In our tests on over 100 crystals, our DFT code's and VASP's mean charges of an element differed by 0.01 e in the median, and by about 0.3 e at most, in perchlorates, where our DFT code's match a calculation with all the electrons."}, "notes": ["A Bader charge is not an oxidation state: in a salt it's usually smaller, and in an alloy it also counts how the atoms share the space.", "Our own script averages the atoms' charges, and gives any maximum of the density on a bond between two like atoms of a non-metal or metalloid to those atoms.", "The values leave out spin–orbit coupling.", "The remaining notes are on the crystal's structure and ground state.", "In a wide-gap oxide of Ti, V, Nb, Ta, Mo or W, the gap in r²SCAN is typically 0 to 15% below the measured edge of absorption, by our tests."], "caution": "The crystal's structure or ground state is in some doubt; see the notes after the results.", "values": {"mean_charges_e": {"Ca": 1.68, "Ta": 3.07, "O": -1.31, "F": -0.83}, "mean_basin_volumes_Å3": {"Ca": 12.2, "Ta": 8.9, "O": 14.5, "F": 16.6}}, "structure": {"cell": {"a": 7.422, "c": 17.81}, "sites": [["Ca", "9d", 0.5, 0, 0.5], ["Ta", "3b", 0, 0, 0.5], ["Ta", "9e", 0.5, 0, 0], ["O", "18h", 0.1236, 0.8764, 0.6913], ["O", "18h", 0.1302, 0.8698, 0.4415], ["F", "6c", 0, 0, 0.138]], "relaxed_in": "r²SCAN", "starting_structure": "a calculated one from the Materials Project"}, "ground_state": {"method": "r²SCAN", "program": "our DFT code", "energy_above_hull_meV_per_atom": 21, "magnetic_order": "none"}, "notes_on_the_results": {"notes": ["The remaining notes are on the crystal's structure and ground state.", "Another structure of this formula, one from the Materials Project in space group P4_332, lies 18 meV per atom below the crystal."]}, "run_times": {"this_property": ["Our DFT code, r²SCAN single point with Bader charges (21 atoms, 5×5×5 k-mesh): 25 s on 4 vCPUs (AMD EPYC)."]}}